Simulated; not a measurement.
{"reaction": "[ZrF(OH)(H₂O)₆]²⁺ + HF ⇌ [ZrF₂(H₂O)₆]²⁺ + H₂O", "what": "Exchange of hydroxide, oxide or water for HF, to give Zr(IV) with 2 × fluoride, at a net charge of +2", "ligand": {"name": "fluoride", "as_a_neutral_molecule": "HF", "SMILES_without_its_movable_protons,_and_with_its_donors_numbered": "[F-:1]"}, "about": "An equilibrium in water at 25 °C and infinite dilution, of the sort that decides what wet etches, cleans and polishes dissolve and keep in solution. A complex here has one central atom, and is given in its lowest form found, with whatever number of bound waters that has. Ions and ligands are crossed to fill series, so many of these species would really precipitate, polymerise or react further, or form too slowly to be seen, and none of that is considered.", "series": ["Exchange of hydroxide, oxide or water for HF, to give M(IV) with 2 × fluoride, at a net charge of +2", "Exchange of hydroxide, oxide or water for L, with a charge of 0, to give Zr(IV) with 2 × L, at a net charge of +2", "Exchange of hydroxide, oxide or water for HF, to give Zr(IV) with n × fluoride, at a net charge of +2", "Exchange of hydroxide, oxide or water for HF, to give Zr(IV) with 2 × fluoride, at a net charge of q"], "method": {"solvent": "There are two models of the water, both inside a continuum. The fuller one gives each solute 12 explicit outer waters, beyond any that are bound to its centre. The other has no outer waters. The continuum has no hydrogen bonds, and hydrates small or highly charged ions too weakly, so without outer waters a reaction that neutralises charge is often too favourable by many powers of ten.", "structures": "The learned potential OrbMol-v2, with a cheap continuum and corrections from DFT, searched the number of bound waters, the donors, the protons' places, the shape and the conformation. The lowest forms were then relaxed in B3LYP-D4 by PySCF, in C-PCM water with SMD's radii, with def2-SVP on H to F, def2-TZVP on heavier atoms (less the main groups' f functions), and diffuse functions on N, chalcogens and halogens. They were ranked by their free energy in ωB97M-V, the main method, less 8 kJ/mol for each bound water, which is our estimate of its gain from outer waters. The lowest was given outer waters, as were any close second and any likely form with one or two more bound waters, which may last only among outer ones. The lowest of those was then taken, by that method and the potential's vibrations, or by DFT's own where those were in doubt. It's used in every method. The model with no outer waters uses the form from which that cluster was begun, which needn't be its own lowest. Except under its clusters, a species is described below as it is with no outer waters.", "outer_waters": "The learned potential searched about 250 arrangements of the outer waters on that form, and B3LYP-D4 relaxed the whole of the likeliest cluster in which the solute keeps its protons and ligands. Its vibrations are from one-sided differences of DFT's forces, less the potential's estimate of their anharmonic error. A solute X has the chemical potential of X(H₂O)₁₂, less that of (H₂O)₁₂ at a twelfth of the liquid's concentration. One minimum so stands for the liquid's many arrangements. Bound waters may come off as it relaxes, which leaves more than 12 outer ones, and those further ones are subtracted at water's own chemical potential. The solute's conformation isn't searched again among the waters, so it may keep an inner hydrogen bond that they would really open. A free ligand, or an ion with only water's ligands, usually has the mean of two or three independent searches. Any CCSD(T) value with outer waters is ωB97M-V's, plus what CCSD(T) changes in the reaction without them, in which each proton is for this counted as H₃O⁺ less H₂O. There is none if a species has another form among the waters.", "free_energies": "All methods share the terms for nuclear motion: a rigid rotor with B3LYP-D4's unscaled harmonic vibrations, from differences of its forces, with Grimme's free-rotor entropy for modes under about 100 cm⁻¹. Small imaginary wavenumbers, which waters' nearly free turns often give, count as real. The terms include the spin's multiplicity and the symmetry number, which for a complex and its clusters is that of its donors on the nearest ideal polyhedron, halved if it's chiral and its ligand isn't. A linear complex has the whole molecule's, if that is larger. Other forms, conformers and orbital degeneracy aren't counted. Solutes are at 1 mol/L, and water is the pure liquid.", "stand_ins": "So it searched again, with a closed-shell element standing in for the centre, for the outer waters of [ZrF(OH)(H₂O)₆]²⁺, and for the outer waters of [ZrF₂(H₂O)₆]²⁺. DFT relaxed both results with the real element, and the second was taken if it was clearly lower or a new form.", "energies": "Final energies are single points by PySCF, in the def2-TZVPD basis with density fitting, in SMD's continuum of water at 25 °C, with SMD18's radii for Br and I and at least 2 Å for each metal. Elements past Kr have def2's scalar-relativistic core potentials, and there is no other relativity, no spin–orbit coupling and no counterpoise correction. The second continuum is C-PCM, with 1.2 times the van der Waals radii (1.32 Å for H, and at least 2.4 Å for metals) and no surface tensions. The values in a vacuum are on the same structures. There most ions with two or more negative charges don't bind their last electrons, which only the basis holds in. CCSD(T) is a composite estimate of its basis limit in a vacuum, with ωB97M-V's solvation energy added: Hartree–Fock in quadruple zeta, MP2's correlation extrapolated from triple and quadruple zeta (both by PySCF), and Psi4's DLPNO-CCSD(T) less its local MP2 in triple zeta, with its normal cut-offs, but for a tight one on pairs and looser ones on triples. The bases are jun-cc-pV(n+d)Z for H, B to F and Al to Cl, cc-pwCVnZ for the d block, and aug-cc-pwCVnZ less its highest diffuse shell for the heavier p block, with core potentials from Cu on. The d block's outer cores and the heavier p block's d shells are correlated, and other cores are frozen. On 14 small reactions of ours, the local approximation was 0.014 eV (0.6% of their mean size) from canonical CCSD(T) on average, and at most 0.04 eV (3%), and bound every complex a little too weakly. ", "water": "With outer waters, a water molecule's chemical potential is the step from (H₂O)₁₂ to (H₂O)₁₃, by the means of about 16 searches of each. Without them, it's that of one molecule in the continuum, at 55.34 mol/L.", "properties": "Charges, spins and Wiberg's bond orders are of ωB97M-V's orbitals in SMD, in intrinsic atomic orbitals that are built on the free atoms' Hartree–Fock orbitals. The frontier levels are that calculation's too, where the lowest empty one is often a diffuse state, and the dipole is about the centre of mass.", "tests": "Of 464 species that were searched again with twice the starts, 13 came out over 14 kJ/mol lower with outer waters, which is 2.5 powers of ten in a constant, and 13 as much higher. The largest fall was 25 kJ/mol. Of 925 searches of outer waters on ions that had several, 1 ended over 25 kJ/mol above their middle one, or the lower of two. Such a stray is left out, but wouldn't be noticed in a complex with a ligand, which nearly always has only one. In 189 reactions with no outer waters, ωB97M-V/def2-QZVPPD was 2.9 kJ/mol from the main method on average (4.2% of their free energies' mean size). In 189 reactions with no outer waters, ωB97M-V by Psi4 was 0.9 kJ/mol from the main method on average (1.3% of their free energies' mean size).", "runs": "The runs below include those on rival forms, whose warnings needn't apply to the forms that are used."}, "results": [{"model": "with 12 outer waters", "equation": "[ZrF(OH)(H₂O)₆]²⁺ + HF ⇌ [ZrF₂(H₂O)₆]²⁺ + H₂O", "known_error": "We found too few measured constants of this sort to check it. As a rough guide, this is the check of our binding constants. Against 553 binding constants that were measured, or follow from measured constants, ωB97M-V's values with 12 outer waters were 2.5 powers of ten off on average (50% of their mean size), with a mean error of +1.8.", "scatter": "Independent searches of one solute's outer waters scatter by about 6 kJ/mol, which here is a standard deviation of about 1.5 in the value.", "log₁₀ K of exchange": {"ωB97M-V": 8.6, "PBE0-D3(BJ)": 7.7, "r²SCAN-D4": 6.8, "CCSD(T)": 8.2}, "agreement": "The 4 methods agree in sign, and span 1.8, or 21% of ωB97M-V's value. They share the structures and the model of the water, whose errors aren't in that spread."}, {"model": "with no outer waters", "equation": "[ZrF(OH)(H₂O)₆]²⁺ + HF ⇌ [ZrF₂(H₂O)₆]²⁺ + H₂O", "known_error": "We found too few measured constants of this sort to check it. As a rough guide, this is the check of our binding constants. Against 553 binding constants that were measured, or follow from measured constants, ωB97M-V's values with no outer waters were 9.3 powers of ten off on average (185% of their mean size), with a mean error of +9.3.", "log₁₀ K of exchange": {"ωB97M-V": 9.5, "PBE0-D3(BJ)": 9.2, "r²SCAN-D4": 9.8, "LC-ωPBE-D3(BJ)": 10.0, "CCSD(T)": 9.1}, "agreement": "The 5 methods agree in sign, and span 0.9, or 9% of ωB97M-V's value. They share the structures and the model of the water, whose errors aren't in that spread.", "in_another_continuum": {"ωB97M-V in C-PCM": 8.6}}], "free_energy's_parts_kJ_per_mol": {"ωB97M-V energy in a vacuum": -46.8, "ωB97M-V SMD solvation": -20.8, "B3LYP-D4 nuclear motion, with spin and symmetry": 13.4, "total with no outer waters": -54.3, "ωB97M-V change to the model with outer waters": 5.3, "total with 12 outer waters": -49.0}, "species": [{"species": "[ZrF(OH)(H₂O)₆]²⁺", "spin": "singlet", "coordination_number": 8, "shape": "dodecahedral", "bonds_to_the_centre": [{"donor": "F", "B3LYP-D4_lengths_Å": [1.977], "ωB97M-V_bond_orders": [0.7]}, {"donor": "OH", "B3LYP-D4_lengths_Å": [1.986], "ωB97M-V_bond_orders": [0.91]}, {"donor": "H₂O", "B3LYP-D4_lengths_Å": [2.285, 2.288, 2.309, 2.314, 2.345, 2.396], "ωB97M-V_bond_orders": [0.34, 0.34, 0.34, 0.34, 0.3, 0.28]}], "ωB97M-V_charges_e": {"Zr": 1.81, "F": -0.56, "H₂O, on average": 0.19, "OH": -0.42}, "most_positive_proton": {"on": "O", "ωB97M-V_charge_e": 0.444, "B3LYP-D4_bond_length_Å": 0.972}, "ωB97M-V_levels_eV": {"highest filled": -11.446, "lowest empty": 0.324}, "ωB97M-V_dipole_D": 17.99, "ωB97M-V_SMD_solvation_energy_kJ_per_mol": -1019.3, "CCSD_T1_diagnostic": 0.0147, "B3LYP-D4_zero_point_energy_kJ_per_mol": 432.4, "symmetry_number": 0.5, "searched": {"relaxations by the learned potential": 264, "constitutions ranked by DFT": 15, "forms that DFT began to relax": 6}, "other_forms": [{"form": "[ZrF(OH)(H₂O)₅]²⁺", "spin": "singlet", "shape": "pentagonal bipyramidal", "donors": {"F": 1, "H₂O": 5, "OH": 1}, "free_energy_above_it_with_no_outer_waters_kJ_per_mol": {"ωB97M-V": -9.0, "PBE0-D3(BJ)": -15.5, "r²SCAN-D4": -8.6, "LC-ωPBE-D3(BJ)": -15.2}}, {"form": "[ZrF(OH)(H₂O)₄]²⁺", "spin": "singlet", "shape": "octahedral", "donors": {"F": 1, "H₂O": 4, "OH": 1}, "free_energy_above_it_with_no_outer_waters_kJ_per_mol": {"ωB97M-V": 5.2, "PBE0-D3(BJ)": -5.0, "r²SCAN-D4": 10.3, "LC-ωPBE-D3(BJ)": -7.2}}], "forms_compared_with_outer_waters": {"about": "Each is from its own search, and as DFT left it. Their free energies are by ωB97M-V and the learned potential's vibrations, and are unsure by about 10 kJ/mol. ", "forms": [{"form": "[ZrF(OH)(H₂O)₆]²⁺", "spin": "singlet", "shape": "dodecahedral", "donors": {"F": 1, "H₂O": 6, "OH": 1}, "free_energy_kJ_per_mol": 0}, {"form": "[ZrF(OH)(H₂O)₅]²⁺", "spin": "singlet", "shape": "capped trigonal prismatic", "donors": {"F": 1, "H₂O": 5, "OH": 1}, "free_energy_kJ_per_mol": 5}]}, "its_clusters_with_outer_waters": [{"hydrogen_bonds_given_to_the_outer_waters": 12, "hydrogen_bonds_taken_from_them": 3, "ωB97M-V_charge_on_them_e": 0.64, "B3LYP-D4_bonds_to_the_centre_Å": {"F": [2.023], "OH": [2.025], "H₂O": [2.247, 2.282, 2.282, 2.325, 2.328, 2.365]}, "ωB97M-V_chemical_potential_less_that_with_no_outer_waters_kJ_per_mol": -47.6}]}, {"species": "HF", "spin": "singlet", "most_positive_proton": {"on": "F", "ωB97M-V_charge_e": 0.511, "B3LYP-D4_bond_length_Å": 0.936}, "ωB97M-V_most_negative_donor's_charge_e": -0.51, "ωB97M-V_levels_eV": {"highest filled": -14.327, "lowest empty": 2.126}, "ωB97M-V_dipole_D": 2.17, "ωB97M-V_SMD_solvation_energy_kJ_per_mol": -17.9, "CCSD_T1_diagnostic": 0.01, "B3LYP-D4_zero_point_energy_kJ_per_mol": 23.4, "symmetry_number": 1, "searched": {"relaxations by the learned potential": 88, "constitutions ranked by DFT": 1, "forms that DFT began to relax": 1}, "its_clusters_with_outer_waters": [{"hydrogen_bonds_given_to_the_outer_waters": 1, "hydrogen_bonds_taken_from_them": 2, "ωB97M-V_charge_on_them_e": 0.17, "ωB97M-V_chemical_potential_less_that_with_no_outer_waters_kJ_per_mol": -12.1}, {"hydrogen_bonds_given_to_the_outer_waters": 1, "hydrogen_bonds_taken_from_them": 1, "ωB97M-V_charge_on_them_e": 0.16, "ωB97M-V_chemical_potential_less_that_with_no_outer_waters_kJ_per_mol": -9.1}, {"hydrogen_bonds_given_to_the_outer_waters": 1, "hydrogen_bonds_taken_from_them": 2, "ωB97M-V_charge_on_them_e": 0.17, "ωB97M-V_chemical_potential_less_that_with_no_outer_waters_kJ_per_mol": -8.6}]}, {"species": "[ZrF₂(H₂O)₆]²⁺", "spin": "singlet", "coordination_number": 8, "shape": "dodecahedral", "bonds_to_the_centre": [{"donor": "F", "B3LYP-D4_lengths_Å": [1.966, 1.966], "ωB97M-V_bond_orders": [0.73, 0.73]}, {"donor": "H₂O", "B3LYP-D4_lengths_Å": [2.266, 2.268, 2.296, 2.298, 2.336, 2.339], "ωB97M-V_bond_orders": [0.36, 0.36, 0.35, 0.35, 0.31, 0.3]}], "ωB97M-V_charges_e": {"Zr": 1.87, "F, on average": -0.54, "H₂O, on average": 0.2}, "most_positive_proton": {"on": "O", "ωB97M-V_charge_e": 0.447, "B3LYP-D4_bond_length_Å": 0.972}, "ωB97M-V_levels_eV": {"highest filled": -12.771, "lowest empty": 0.321}, "ωB97M-V_dipole_D": 18.54, "ωB97M-V_SMD_solvation_energy_kJ_per_mol": -1027.3, "CCSD_T1_diagnostic": 0.0147, "B3LYP-D4_zero_point_energy_kJ_per_mol": 404.5, "symmetry_number": 1.0, "searched": {"relaxations by the learned potential": 264, "constitutions ranked by DFT": 18, "forms that DFT began to relax": 6}, "other_forms": [{"form": "[ZrF₂(H₂O)₅]²⁺", "spin": "singlet", "shape": "capped trigonal prismatic", "donors": {"F": 2, "H₂O": 5}, "free_energy_above_it_with_no_outer_waters_kJ_per_mol": {"ωB97M-V": 5.1, "PBE0-D3(BJ)": -1.6, "r²SCAN-D4": 5.2, "LC-ωPBE-D3(BJ)": -1.4}}], "B3LYP-D4_harmonic_wavenumbers_cm⁻¹": "43 101 116 136 155 168 172 175 186 198 208 208 216 232 239 247 248 258 270 293 296 307 320 331 345 384 387 395 410 428 450 535 562 606 616 622 627 668 689 1555 1555 1583 1584 1593 1604 3732 3732 3735 3737 3738 3740 3812 3813 3813 3816 3817 3818", "B3LYP-D4_atoms_Å": "Zr 0.000 0.000 0.000; F -1.045 -0.781 -1.470; F -1.426 0.699 1.159; O 1.141 -1.950 -0.595; O -0.756 1.755 -1.276; O 1.751 0.590 -1.313; O 0.827 2.016 0.850; O 1.423 -0.475 1.701; O -0.925 -1.801 1.083; H 1.785 2.183 0.835; H 2.242 0.031 1.830; H 1.933 1.518 -1.533; H 1.067 -2.221 -1.525; H -0.343 2.623 -1.128; H -0.441 -2.644 1.064; H 2.608 0.136 -1.250; H 0.519 2.261 1.739; H 1.607 -1.392 1.968; H -0.813 1.627 -2.238; H -1.241 -1.672 1.993; H 2.076 -2.053 -0.351", "its_clusters_with_outer_waters": [{"hydrogen_bonds_given_to_the_outer_waters": 10, "hydrogen_bonds_taken_from_them": 2, "ωB97M-V_charge_on_them_e": 0.69, "B3LYP-D4_bonds_to_the_centre_Å": {"F": [2.016, 2.016], "H₂O": [2.229, 2.231, 2.246, 2.284, 2.313, 2.32]}, "ωB97M-V_chemical_potential_less_that_with_no_outer_waters_kJ_per_mol": -61.3}], "the_first_cluster's_B3LYP-D4_atoms_Å": "Zr 0.000 0.000 0.000; F -1.152 -0.383 -1.610; F -1.397 0.693 1.278; O 0.861 -1.899 -0.835; O -0.562 1.982 -0.986; O 1.812 0.522 -1.189; O 1.087 1.724 1.107; O 1.172 -0.875 1.685; O -1.287 -1.777 0.731; H 2.028 1.523 1.309; H 2.070 -0.485 1.835; H 2.161 1.459 -1.254; H 0.688 -2.275 -1.735; H -0.128 2.863 -0.811; H -0.989 -2.719 0.649; H 2.604 -0.066 -1.085; H 0.660 2.006 1.956; H 1.223 -1.846 1.909; H -0.780 1.942 -1.929; H -1.688 -1.675 1.607; H 1.649 -2.365 -0.473; O -0.484 2.369 3.215; H -1.085 1.746 2.759; H -0.276 1.945 4.062; O -0.510 -4.387 0.627; H -1.184 -5.061 0.800; H 0.050 -4.732 -0.114; O 1.238 -5.104 -1.361; H 1.311 -6.010 -1.695; H 0.945 -4.550 -2.124; O 1.416 -3.457 2.282; H 1.431 -3.742 3.208; H 0.661 -3.924 1.846; O 3.497 0.486 1.632; H 3.894 0.011 0.863; H 4.184 0.551 2.312; O 0.593 4.361 -0.594; H 0.226 5.099 -1.145; H 0.574 4.671 0.325; O 2.793 2.977 -1.456; H 2.081 3.572 -1.119; H 3.541 3.111 -0.853; O -0.413 6.289 -2.220; H -1.306 6.578 -1.972; H 0.112 7.106 -2.235; O -2.223 -2.496 -2.909; H -2.714 -2.192 -3.688; H -1.954 -1.677 -2.437; O 0.367 -3.213 -3.132; H -0.606 -3.029 -3.213; H 0.772 -2.939 -3.968; O 3.006 -3.440 0.012; H 2.654 -3.541 0.923; H 2.572 -4.156 -0.505; O 4.021 -0.961 -0.631; H 3.780 -1.902 -0.462; H 4.802 -0.973 -1.204"}], "run_times": ["a search by a learned potential (OrbMol-v2, with a cheap continuum), with single points by B3LYP-D4 in C-PCM water in PySCF, 4 runs (2 to 25 atoms): 18 to 245 s each on 8 vCPUs (AMD EPYC, Intel Xeon).", "relaxation of the likeliest forms by B3LYP-D4 in C-PCM water, in PySCF, 2 runs (24 to 25 atoms): 400 to 486 s each on 8 vCPUs (AMD EPYC, Intel Xeon).", "a search by a learned potential (OrbMol-v2, with a cheap continuum), with single points and forces by B3LYP-D4 in C-PCM water in PySCF, 2 runs (22 to 24 atoms): 327 to 484 s each on 8 vCPUs (AMD EPYC, Intel Xeon).", "relaxation of the likeliest forms by B3LYP-D4 in C-PCM water, in PySCF, 2 runs (2 to 3 atoms): 16 to 17 s each on 4 vCPUs (AMD EPYC).", "vibrations by B3LYP-D4 in C-PCM water, in PySCF, 2 runs (2 to 3 atoms): 5 s each on 4 vCPUs (AMD EPYC).", "def2-TZVPD single points in PySCF, in four functionals in SMD water, and in ωB97M-V also in C-PCM and a vacuum, 10 runs (2 to 24 atoms): 9 to 733 s each on 4 vCPUs (AMD EPYC).", "vibrations by B3LYP-D4 in C-PCM water, in PySCF, 5 runs (16 to 22 atoms): 213 to 517 s each on 16 vCPUs (AMD EPYC, Intel Xeon).", "a search of outer waters by a learned potential (OrbMol-v2, with a cheap continuum), 6 runs (38 to 58 atoms): 374 to 1,379 s each on 32 vCPUs (AMD EPYC, Intel Xeon).", "relaxation with outer waters by B3LYP-D4 in C-PCM water, in PySCF, 9 runs (38 to 58 atoms): 313 to 1,212 s each on 16 vCPUs (AMD EPYC, Intel Xeon).", "a search of outer waters by a learned potential (OrbMol-v2, with a cheap continuum), with a closed-shell stand-in for the centre, 3 runs (55 to 58 atoms): 1,204 to 2,034 s each on 32 vCPUs (AMD EPYC, Intel Xeon).", "def2-TZVPD single points in PySCF, in three functionals in SMD water (55 atoms): 1,412 s on 16 vCPUs (AMD EPYC).", "def2-TZVPD single points in PySCF, in three functionals in SMD water, 2 runs (57 to 58 atoms): 875 to 888 s each on 32 vCPUs (AMD EPYC).", "vibrations with outer waters by B3LYP-D4 in C-PCM water, in PySCF, 9 runs (38 to 58 atoms): 856 to 2,143 s each on 32 vCPUs (AMD EPYC, Intel Xeon).", "def2-TZVPD single points in PySCF, in three functionals in SMD water, 3 runs (38 atoms): 551 to 857 s each on 8 vCPUs (AMD EPYC, Intel Xeon)."]}